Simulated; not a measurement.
{"series": "CH3C(CH2)C(CH2)(CH3)O* → dmbd* + O* (dmbd is 2,3-dimethylbutadiene, C6H10), on the clean faces of conductors", "what_changes": "the face", "about": "These values are gathered from the members' own records, and the series may have further members that aren't given here. A pair of members is compared in the methods that have both. The methods disagree on it if two put it in opposite orders, each by more than any stated margin, and it's otherwise too close to tell if one is within that margin. Signs are counted likewise. A percentage is null where the mean size is within the margin. Agreement between methods doesn't show that they're right.", "quantities": [{"quantity": "the reaction's energy, in eV", "methods_and_checks": ["Plane-wave PAW DFT. rev-vdW-DF2 made the structures and vibrations, from starts that learned potentials proposed, and r²SCAN+rVV10, optB88-vdW and RPBE are single points on those structures. optB88-vdW is close kin to rev-vdW-DF2, so their agreement shows little, and RPBE has no dispersion, so it binds large fragments too weakly. A star marks what is adsorbed. Each fragment is alone in its cell on a clean face, where a film that grows is crowded and rough. Energies are electronic, with no zero-point energy unless they say so. Against 9 binding energies of H, O and small molecules on Ru, Rh and Ir, derived from measurements, the mean absolute error was 0.33 eV (29% of the mean size) in rev-vdW-DF2, 0.49 (43%) in r²SCAN+rVV10, 0.33 (29%) in optB88-vdW and 0.29 (25%) in RPBE. In rev-vdW-DF2, all of them were too strong. RPBE's error is mostly that of NH₃ and two alkanes, which it binds too weakly or not at all. In rev-vdW-DF2, 7 differences between them of over 0.2 eV (0.61 on average) were 25% off, and 100% had the right sign. So rev-vdW-DF2 missed our pass mark (0.2 eV and 25%, with differences under 50% off and 85% right in sign). Trends between faces are barely tested. No measured case had a halogen, a precursor or a large ligand, or was on Mo or a compound."], "members": [{"member": "Ru(0001)", "rev-vdW-DF2": -1.33, "r²SCAN+rVV10": -1.46, "optB88-vdW": -1.21, "RPBE": -1.16}, {"member": "Ru(10-11)", "rev-vdW-DF2": -1.16, "r²SCAN+rVV10": -1.19, "optB88-vdW": -1.14, "RPBE": -1.24}], "agreement": {"margin": 0.05, "all methods but RPBE": {"on_each_member's_sign": {"agree": 2, "disagree": 0}, "on_each_pair's_order": {"agree": 1, "disagree": 0}}, "all methods": {"on_each_member's_sign": {"agree": 2, "disagree": 0}, "on_each_pair's_order": {"agree": 0, "disagree": 1}}, "r²SCAN+rVV10 against rev-vdW-DF2": {"on_each_member's_sign": {"agree": 2, "disagree": 0}, "on_each_pair's_order": {"agree": 1, "disagree": 0}, "mean_difference": -0.08, "mean_absolute_difference_as_percent_of_the_mean_size": 6.4, "mean_absolute_difference_in_changes_between_members_as_percent_of_their_mean_size": 58.8}, "optB88-vdW against rev-vdW-DF2": {"on_each_member's_sign": {"agree": 2, "disagree": 0}, "on_each_pair's_order": {"agree": 1, "disagree": 0}, "mean_difference": 0.07, "mean_absolute_difference_as_percent_of_the_mean_size": 5.6, "mean_absolute_difference_in_changes_between_members_as_percent_of_their_mean_size": 58.8}, "RPBE against rev-vdW-DF2": {"on_each_member's_sign": {"agree": 2, "disagree": 0}, "on_each_pair's_order": {"agree": 0, "disagree": 1}, "mean_difference": 0.045, "mean_absolute_difference_as_percent_of_the_mean_size": 10.0, "mean_absolute_difference_in_changes_between_members_as_percent_of_their_mean_size": 147.1}}}, {"quantity": "the barrier, as the rise from the reactants to the highest of them, the top and the products, in eV", "methods_and_checks": ["Plane-wave PAW DFT. rev-vdW-DF2 made the structures and vibrations, from starts that learned potentials proposed, and r²SCAN+rVV10, optB88-vdW and RPBE are single points on those structures. optB88-vdW is close kin to rev-vdW-DF2, so their agreement shows little, and RPBE has no dispersion, so it binds large fragments too weakly. A star marks what is adsorbed. Each fragment is alone in its cell on a clean face, where a film that grows is crowded and rough. Energies are electronic, with no zero-point energy unless they say so. Against 15 barriers of small molecules on Ru, Rh, Ir and NiAl, derived from measurements (three are those of functionals that match molecular beams, one of them RPBE), the mean absolute error was 0.41 eV (46% of the mean size) in rev-vdW-DF2, 0.50 (55%) in r²SCAN+rVV10, 0.35 (39%) in optB88-vdW and 0.16 (18%) in RPBE. On average rev-vdW-DF2 put the 7 from the gas 0.56 eV (77%) too low, the 5 splittings on the surface 0.29 eV (31%) too low and the 3 recombinations 0.28 eV (22%) too high. In rev-vdW-DF2, 29 differences between them of over 0.2 eV (0.87 on average) were 58% off, and 86% had the right sign. So rev-vdW-DF2 missed our pass mark (0.2 eV and 25%, with differences under 50% off and 85% right in sign). RPBE met it. Trends between faces are barely tested. No measured case had a halogen, a precursor or a large ligand, or was on Mo or a silicide."], "members": [{"member": "Ru(0001)", "rev-vdW-DF2": 0.4, "r²SCAN+rVV10": 0.41, "optB88-vdW": 0.37, "RPBE": 0.49}, {"member": "Ru(10-11)", "rev-vdW-DF2": 0.4, "r²SCAN+rVV10": 0.43, "optB88-vdW": 0.42, "RPBE": 0.52}], "agreement": {"margin": 0.05, "all methods but RPBE": {"on_each_member's_sign": {"agree": 2, "disagree": 0}, "on_each_pair's_order": {"agree": 0, "disagree": 0, "too_close_to_tell": 1}}, "all methods": {"on_each_member's_sign": {"agree": 2, "disagree": 0}, "on_each_pair's_order": {"agree": 0, "disagree": 0, "too_close_to_tell": 1}}, "r²SCAN+rVV10 against rev-vdW-DF2": {"on_each_member's_sign": {"agree": 2, "disagree": 0}, "on_each_pair's_order": {"agree": 0, "disagree": 0, "too_close_to_tell": 1}, "mean_difference": 0.02, "mean_absolute_difference_as_percent_of_the_mean_size": 5.0, "mean_absolute_difference_in_changes_between_members_as_percent_of_their_mean_size": null}, "optB88-vdW against rev-vdW-DF2": {"on_each_member's_sign": {"agree": 2, "disagree": 0}, "on_each_pair's_order": {"agree": 0, "disagree": 0, "too_close_to_tell": 1}, "mean_difference": -0.005, "mean_absolute_difference_as_percent_of_the_mean_size": 6.2, "mean_absolute_difference_in_changes_between_members_as_percent_of_their_mean_size": null}, "RPBE against rev-vdW-DF2": {"on_each_member's_sign": {"agree": 2, "disagree": 0}, "on_each_pair's_order": {"agree": 0, "disagree": 0, "too_close_to_tell": 1}, "mean_difference": 0.105, "mean_absolute_difference_as_percent_of_the_mean_size": 26.2, "mean_absolute_difference_in_changes_between_members_as_percent_of_their_mean_size": null}}}]}